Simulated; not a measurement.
{"formula": "Ba2AgGa4Si3", "space_group": "P-4m2", "property": "optical response and colour of a metal", "method": {"name": "r²SCAN", "program": "dft", "known_error": "In our tests on 21 metals, its reflectance near 633 nm missed the measured one by 4 percentage points in the median, but by 19 to 28 in copper, TiN and AuAl₂, and in an earlier test by 38 in VN."}, "notes": ["The spectrum is that of independent particles, without local fields or spin–orbit coupling. The free electrons' damping isn't calculated, but taken as 0.1 eV. The transitions between bands are smeared by 0.1 eV, and their lifetimes, which would smooth peaks and dips, are left out.", "A reflectance is a flat surface's at normal incidence, and the colour is that of its mirror reflection in daylight. They and ε are means over polarisations. The film is free-standing and has that mean ε, and the sunlight is AM1.5G. The sphere is far smaller than the wavelength, and a value for a range is a mean over photon energy. The dip is the lowest clear local minimum from 390 to 750 nm, and its place is only rough.", "The lowest plasmon is taken as the first energy at which ε₁ rises through zero with an ε₂ under 2, or under 5 if that zero is sharp. The strongest peak of energy loss can lie far higher. Over 8 eV ε₁ often grazes zero, so the plasmon can be many eV wide, and another zero could have counted. Its energy hasn't been tested against measurement."], "structure": {"cell": {"a": 4.613, "c": 10.298}, "sites": [["Ba", "2g", 0, 0.5, 0.2512], ["Ag", "1a", 0, 0, 0], ["Ga", "1c", 0.5, 0.5, 0.5], ["Ga", "1d", 0, 0, 0.5], ["Ga", "2g", 0, 0.5, 0.8715], ["Si", "1b", 0.5, 0.5, 0], ["Si", "2g", 0, 0.5, 0.6208]], "relaxed_in": "r²SCAN", "starting_structure": "a calculated one from the Alexandria database"}, "values": {"unscreened_plasma_energy_of_free_electrons_eV": 3.83, "least_unscreened_plasma_energy_over_polarisations_eV": 1.5, "polarisation_of_plasmon_and_onset": "across c", "lowest_plasmon_eV": 12.37, "interband_onset_eV": null, "reflectance_percent": {"450 nm": 56, "550 nm": 55, "633 nm": 59, "650 nm": 60}, "permittivity_at_633_nm": {"ε1": -3.1, "ε2": 23}, "dip_in_reflectance": {"wavelength_nm": 550, "reflectance_percent": 55}, "interband_ε2": {"0.5 eV": 70, "0.75 eV": 39, "1 eV": 25, "1.25 eV": 23, "1.5 eV": 27, "2 eV": 22, "3 eV": 17, "5 eV": 6.2}, "plasmonic_quality_−ε1/ε2_at_633_nm": 0.14, "colour_CIELAB": {"L*": 79, "a*": 2, "b*": 0, "C*": 2}, "sunlight_absorbed_by_an_opaque_piece_percent": 40, "daylight_through_a_10_nm_film_percent": 21, "width_of_hyperbolic_range_eV": 0.0, "absorption_of_a_small_sphere_in_water_um2_per_um3": {"400 to 700 nm": 13, "700 to 1350 nm": 4.7}, "mean_interband_ε2_from_800_to_2500_nm": 32}, "ground_state": {"method": "r²SCAN", "program": "dft", "energy_above_hull_meV_per_atom": 102, "magnetic_order": "none"}, "notes_on_the_results": {"notes": ["The free electrons' plasma energy is 3.83 eV (4.6 across c and 1.5 along c). The plasmon is given for light polarised across c, where the crystal conducts best. That polarisation's ε₁ first rises through zero at 1.41 eV, but with an ε₂ of 26 that is too damped to count as a plasmon. The lowest zero that is sharp, or has little loss, is the plasmon at 12.37 eV.", "For light polarised across c, the ε₂ of the transitions between bands is already over 1 at 0.3 eV, the lowest energy that is looked at, so no onset is given. A clear window, in which it stays under 1 just above the plasmon, is looked for only where the plasmon lies under 5 eV.", "At 633 nm, by axis, ε is −6.0 + 22i across c and 2.6 + 26i along c. Depending on the polarisation, it reflects 61% across c and 56% along c, a contrast of 4 points by the unrounded values.", "The absorption of a small sphere of it in water has no strong, clear peak between 0.5 and 5 eV, but rises to 85 μm² per μm³ by 5 eV. The sphere's plasmon needs ε₁ near −3.5 and a small ε₂.", "From 1.57 eV to 2.81 eV, ε₁ is negative for one polarisation and positive for another, and that is the widest of several such stretches. But to count as hyperbolic it has to be larger in size than ε₂ in both, and no such range is 0.05 eV wide. Within that stretch it comes nearest at 2.49 eV, where ε is −4.6 + 19i across c and 5.0 + 20i along c."]}, "run_times": {"this_property": ["r²SCAN single point with independent-particle optics (10 atoms, 294 k-points, 147-point k-mesh for the optics, 126 bands, k·p interpolation between the k-points): 77 s on 4 vCPUs (Intel Xeon)."]}}